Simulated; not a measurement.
{"formula": "SrLa5F17", "space_group": "P1", "property": "large polarons", "method": {"name": "r²SCAN, by Fröhlich's model and Feynman's solution of it, from the band masses, the Born charges and the vibrations at Γ", "program": "dft", "known_error": "In our tests on six simple semiconductors and halides, the electrons' coupling lay within 20% of the value that follows from measurements in five (listed by Devreese, arXiv:cond-mat/0004497) and was half of it in CuCl (whose measured phonon we took from memory), and holes, edges of d or f bands and compounds of Pb, Bi or Po weren't tested."}, "notes": ["Masses are in electron masses, at the polar phonons' energy from each band edge, and α is the Fröhlich coupling. The model leaves out short-range forces, which can trap a carrier whatever its α.", "Here k is in the reciprocal vectors of the cell that is given.", "The remaining notes are on the crystal's structure and ground state.", "The gap of a halide in r²SCAN is typically 25 to 35% too narrow, by our tests."], "caution": "The crystal's structure or ground state is in some doubt; see the notes after the results.", "values": {"electron_frohlich_coupling": null, "electron_polaron_binding_meV": null, "electron_polaron_mass_m_e": null, "hole_frohlich_coupling": 10.0, "hole_polaron_binding_meV": null, "hole_polaron_mass_m_e": null, "mean_longitudinal_polar_phonon_meV": 48}, "structure": {"cell": {"a": 7.118, "b": 7.215, "c": 7.342, "alpha": 89.28, "beta": 89.6, "gamma": 60.61}, "sites": [["Sr", "1a", 0.0011, 0.009, -0.0025], ["La", "1a", 0.3438, 0.3278, 0.0323], ["La", "1a", 0.3442, 0.0101, 0.5267], ["La", "1a", 0.6478, 0.3584, 0.5311], ["La", "1a", 0.6794, 0.6729, 0.0323], ["La", "1a", 0.9943, 0.6639, 0.5312], ["F", "1a", 0.0257, 1.0074, 0.6452], ["F", "1a", 0.0276, 0.6378, 0.2016], ["F", "1a", 0.2601, 1.0301, 0.2131], ["F", "1a", 0.299, 0.3774, 0.6947], ["F", "1a", 0.3167, 0.6861, 0.4738], ["F", "1a", 0.3693, 0.3096, 0.3607], ["F", "1a", 0.3497, 0.6587, 0.9999], ["F", "1a", 0.383, 0.0038, 0.8597], ["F", "1a", 0.6571, 0.646, 0.6958], ["F", "1a", 0.6643, 0.0032, 0.1074], ["F", "1a", 0.7062, 0.3468, 0.2072], ["F", "1a", 0.6618, 0.2883, 0.8516], ["F", "1a", 0.6568, 0.7094, 0.3614], ["F", "1a", 0.6809, 0.009, 0.5483], ["F", "1a", 0.9437, 0.7316, 0.8485], ["F", "1a", 0.9955, 0.3384, 0.4886], ["F", "1a", 1.0035, 0.3519, -0.0401]], "relaxed_in": "r²SCAN", "starting_structure": "a calculated one from the Materials Project"}, "ground_state": {"method": "r²SCAN", "program": "dft", "energy_above_hull_meV_per_atom": 28, "magnetic_order": "none"}, "notes_on_the_results": {"notes": ["ε∞ is 2.63 and ε₀ is 14.0, and 1/ε∞ − 1/ε₀, as a mean over directions, is 0.308. The longitudinal polar modes that screen most lie between 32 and 56 meV.", "Electrons, at the zone-boundary point k = (0, 0.5, 0): the conductivity mass is 180, and α uses ⟨√m⟩² = 80. Summed over the polar modes, α is 47.79, and with a mean phonon of 47 meV the length √(ħ/2mω) is 1.0 Å. The polaron is bound by 11600 meV, and its mass is 31000000. With the band's anisotropy, the coupling adds to the polaron's mass, to first order, as α = 67.02 would in a round band. By direction and band, the masses run from about 29 to 480 or more, so one mass stands for them only roughly. The polaron's binding and mass are unsure, since so strongly coupled a carrier may well trap itself and hop, which a large polaron's model doesn't describe. Many carriers would lie further from the edge than the band was followed, so the conductivity mass and the polaron's mass are rough. None of these numbers for the electrons counts as a value, since in r²SCAN another valley at a point near k = (0.4, 0.51, −0.03), or a flat stretch of the band, lies within 0.05 eV of their edge, and the model leaves that out.", "Holes, at Γ: the conductivity mass is 3.2, and α uses ⟨√m⟩² = 3.5. Summed over the polar modes, α is 10.03, and with a mean phonon of 47 meV the length √(ħ/2mω) is 4.8 Å. The polaron is bound by 641 meV, and its mass is 600. With the band's anisotropy, the coupling adds to the polaron's mass, to first order, as α = 13.93 would in a round band. By direction and band, the masses run from about 0.77 to 9.8 or more, so one mass stands for them only roughly. The polaron's binding and mass count as no value, since so strongly coupled a carrier may well trap itself and hop, which a large polaron's model doesn't describe. The conductivity mass and the polaron's mass are unsure, since they depend on how the band is interpolated and averaged between the calculated directions.", "Each band within 0.12 eV of an edge is calculated out to 0.4 Å⁻¹ from it, and interpolated smoothly between the calculated directions. The conductivity mass is from the carriers' mean squared speed in those bands, by Boltzmann's weights. Their kT is set to two fifths of the phonons' energy, so that a parabolic band's current would be carried at that energy.", "For the coupling and the range of masses, a band is taken as a parabola in each direction, which understates α and the polaron's mass where it flattens further out. Where it doesn't reach the phonons' energy, the parabola is fitted where it comes nearest to that, and is rough. In the coupling, a split-off band counts by its Boltzmann factor at 300 K, or is left out if it's over 0.04 eV away and flat in some direction. A polaron's mass is the conductivity mass times the factor that Feynman's whole solution gives for the ellipsoid that best fits its band.", "The remaining notes are on the crystal's structure and ground state.", "The crystal's relaxation moved far from the starting structure."]}, "run_times": {"this_property": ["r²SCAN DFPT Γ-point phonons, permittivity and Born charges with their ground state (23 atoms, 48 k-points, further k-points of its own for the field's response): 89 s on 16 vCPUs (AMD EPYC).", "r²SCAN single point with band energies, 5 runs (23 atoms, 48 k-points): from 11 s (bands at 9 k-points) to 33 s (bands at 189 k-points) on 16 vCPUs, summing to 2.1 min.", "Together these used 57 vCPU-minutes."]}}